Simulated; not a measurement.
{"material": "amorphous SiO₂/largely crystalline HfO₂ with an oxide layer of 50% Ge and 50% Tl", "family": "dipole layers between amorphous silica and largely crystalline hafnia", "design": {"dopant": "Tl", "codopant": "Ge", "share": 50}, "added_cations_1e14_per_cm2": {"Ge": 3.63, "Tl": 3.63}, "method": "Learned potentials made this structure. NEP89 quenched the two films, and PET-MAD relaxed them, and then, with every mass set to 25 u, melted the middle of the stack at 5000 K, held it at 3200 K for 4.5 ps, cooled it to 1400 K in 9 ps and then to 100 K, and relaxed it. r²SCAN at 500 eV (PAW, Γ point, dipole correction) then relaxed it for up to 12 steps, towards 0.12 eV/Å. Atoms tagged 0 stayed where the potentials put them, and those tagged 2 moved as one body. The undoped stacks' and crystalline oxides' values were calculated beforehand in the DFT code, with the same PAW files. A threshold shift is the vacuum step of a blank, which is the same stack with a layer of HfO₂, less this stack's.", "check_against_measurements": "This method missed its check: for six elements, differences between mean shifts were 0.32 V off, where 0.25 was allowed and predicting no change gives 0.44. That supports a large change's direction, and not its size. The other quantities are unchecked. No measured shift was compared for Ge. No measured shift was compared for Tl.", "limits": "There is no silicon channel, gate metal or fixed charge, and the layer was put at the interface by hand. The potentials have no explicit long-range electrostatics. PET-MAD's energies favour large dipoles more than r²SCAN's do, so it probably exaggerates differences between layers. The slab's free faces can set its gap. The melt's height is fixed by an assumed volume for each oxide, which the added thickness mostly repeats.", "note": "This is one small glass. Its step scatters from glass to glass by 0.6 to 1.2 V, depending on the layer, so only the mean of many is a prediction. A state's shares are as the DFT code divides it among the atoms, and another division would give other shares.", "zero_of_the_shifts": "The blank only adds HfO₂ to HfO₂, which should shift nothing, yet its vacuum step lies 0.26 ± 0.05 V from that of the stack with no layer, for an unknown cause. So the zero of these shifts is unsure by about that much, and those from the blank were mostly more negative than the measured ones.", "threshold_shift_of_all_cells_V": {"mean": -0.809, "standard_error": 0.084, "cells": 128, "mean_from_the_stack_with_no_layer": -0.544}, "r2SCAN": {"vacuum_step_hafnia_less_silica_eV": -1.287, "slab_gap_eV": 3.7, "highest_filled_state_shares": {"O": 0.65, "Si": 0.0, "Hf": 0.02, "Ge": 0.01, "Tl": 0.32}, "lowest_empty_state_shares": {"O": 0.45, "Si": 0.0, "Hf": 0.29, "Ge": 0.16, "Tl": 0.09}, "threshold_shift_V": 0.519, "largest_force_left_eV_per_angstrom": 0.096, "dopants": {"Ge": {"effective_coordination_number": 4.53, "oxygen_bond_angstrom": 1.815, "share_of_its_oxygens_on_Si": 0.17, "share_of_its_oxygens_on_Hf": 0.72}, "Tl": {"effective_coordination_number": 3.84, "oxygen_bond_angstrom": 2.66, "share_of_its_oxygens_on_Si": 0.4, "share_of_its_oxygens_on_Hf": 0.73}}, "Si_O_Si_bridges": 43, "oxygens_on_one_Si": 10, "O_O_bonds": 0}, "structure_from_the_learned_potentials": {"cell_angstrom": [10.5, 10.5, 29.0], "elements": "O Si Si O O Si Si O O Si O O O O O O Si Si O O O O O Si O O O O O Si O O Si Si Si O O O O O Si O Si O O Si O Si O O O O O O Si Si Si O Si O Si O O O O O Si Si Si O O O O O Hf O O O O O Hf O Hf O Hf O O O O Hf O O O O O Hf O Hf Hf O Hf O O Hf Hf O O O O Hf O O Hf O O Hf Hf O Hf Hf O Hf Hf O O O Hf O O O O Hf O Hf O O Hf Hf O O O O O O O O Ge Tl Ge Tl O Tl O O Ge O O O Ge O Tl O", "tags": "100010010110110111110011000011111010011100101100100110011100101100100111222212212121221211222221122221211212112212211212111111212112211222111111111111111111111111", "positions_angstrom": [[8.598, 2.648, 10.563], [0.858, 0.258, 6.456], [0.683, 7.931, 6.108], [0.767, 7.976, 7.738], [5.268, 2.682, 11.747], [5.648, 7.048, 6.362], [1.409, 3.101, 6.521], [3.879, 6.028, 15.353], [6.904, 7.275, 5.31], [2.46, 2.972, 9.541], [1.699, 0.013, 15.216], [8.52, 2.298, 7.983], [3.759, 1.97, 9.623], [2.272, 7.618, 12.504], [2.857, 6.079, 7.828], [1.226, 1.709, 13.273], [1.423, 7.883, 11.197], [5.099, 1.673, 10.488], [8.397, 7.571, 10.95], [1.905, 8.992, 10.08], [10.346, 3.455, 6.262], [1.143, 9.414, 5.574], [3.683, 6.352, 18.103], [9.19, 8.948, 10.872], [4.306, 6.373, 5.706], [8.108, 4.556, 6.762], [7.948, 8.412, 7.395], [8.141, 2.042, 5.51], [7.947, 9.939, 11.355], [7.625, 2.585, 9.282], [8.411, 5.072, 11.619], [1.405, 6.527, 10.23], [5.08, 6.85, 11.276], [8.178, 8.204, 5.774], [6.371, 9.566, 10.954], [1.36, 10.481, 7.978], [1.685, 6.778, 5.58], [1.538, 2.631, 10.83], [6.42, 9.226, 9.384], [0.007, 8.553, 11.791], [8.206, 0.493, 6.064], [6.148, 6.028, 7.51], [1.233, 3.084, 12.373], [6.993, 0.261, 7.158], [1.775, 4.892, 16.739], [1.152, 1.513, 14.892], [1.627, 2.932, 8.108], [8.802, 3.104, 6.587], [9.884, 9.403, 9.478], [5.395, 8.51, 7.092], [6.852, 3.969, 9.013], [1.888, 2.491, 17.928], [3.952, 6.939, 10.104], [9.749, 0.4, 6.578], [2.838, 5.842, 6.234], [8.726, 3.522, 11.923], [7.9, 6.129, 10.548], [5.701, 8.309, 11.735], [6.639, 9.308, 7.827], [1.596, 1.596, 5.888], [2.473, 3.461, 16.742], [2.412, 4.269, 5.948], [5.58, 3.318, 14.608], [6.405, 1.572, 9.527], [9.667, 7.594, 5.584], [8.064, 9.692, 5.069], [2.785, 6.019, 9.45], [0.899, 9.18, 8.829], [7.376, 5.182, 8.079], [8.432, 5.943, 9.024], [10.27, 1.647, 15.719], [3.025, 4.466, 9.788], [4.661, 6.45, 22.12], [4.331, 8.199, 23.931], [3.182, 9.95, 23.505], [7.14, 4.7, 23.884], [7.778, 2.935, 13.067], [9.584, 8.203, 23.928], [7.182, 9.953, 21.925], [3.228, 8.053, 20.044], [0.519, 1.2, 22.398], [8.223, 5.324, 19.608], [5.775, 4.699, 22.406], [6.169, 9.572, 18.162], [3.185, 2.949, 23.502], [1.888, 4.705, 23.881], [4.547, 6.121, 12.595], [7.188, 6.444, 21.923], [4.392, 0.824, 16.267], [7.358, 10.009, 19.64], [4.658, 2.95, 22.112], [4.657, 9.953, 22.12], [9.91, 6.453, 22.115], [1.886, 1.2, 23.871], [9.583, 4.705, 23.931], [2.85, 10.245, 16.882], [1.628, 7.047, 15.086], [8.438, 6.45, 23.508], [5.774, 1.202, 22.41], [9.581, 1.196, 23.926], [8.437, 2.951, 23.513], [5.92, 2.824, 18.364], [1.933, 2.954, 21.918], [1.756, 3.122, 19.829], [5.073, 4.778, 18.501], [7.189, 2.95, 21.927], [6.777, 4.815, 17.025], [9.909, 2.954, 22.123], [1.085, 1.192, 20.273], [1.954, 9.834, 19.84], [9.903, 9.95, 22.11], [7.142, 8.2, 23.877], [9.104, 1.372, 17.33], [1.933, 9.947, 21.918], [1.938, 6.45, 21.918], [7.245, 2.798, 19.82], [10.049, 8.177, 18.341], [4.328, 1.204, 23.93], [4.688, 8.278, 18.633], [3.185, 6.449, 23.506], [3.241, 4.468, 19.651], [2.831, 6.021, 13.653], [5.614, 2.326, 16.375], [8.968, 9.819, 17.764], [6.033, 0.697, 13.789], [1.31, 7.06, 17.96], [0.524, 4.704, 22.404], [4.074, 3.673, 16.969], [1.89, 8.202, 23.875], [6.059, 6.638, 18.691], [0.637, 8.171, 20.184], [8.437, 9.949, 23.507], [7.139, 1.204, 23.886], [2.151, 6.351, 19.688], [6.047, 8.283, 20.387], [4.33, 4.696, 23.925], [0.523, 8.204, 22.4], [5.771, 8.201, 22.406], [9.144, 6.585, 17.367], [5.913, 4.505, 20.315], [8.513, 1.236, 19.376], [6.189, 1.14, 20.352], [1.088, 9.737, 18.009], [2.239, 2.618, 15.387], [5.178, 0.168, 11.128], [6.298, 6.078, 10.57], [6.144, 2.325, 13.275], [10.401, 8.579, 14.638], [2.561, 6.564, 16.562], [6.394, 5.808, 14.708], [2.142, 4.287, 12.95], [3.855, 10.052, 13.373], [8.871, 3.382, 18.05], [3.588, 10.252, 18.81], [8.344, 5.086, 17.813], [8.466, 8.126, 19.743], [10.215, 3.58, 12.464], [3.574, 8.438, 16.78], [7.272, 6.809, 20.028], [0.726, 4.761, 20.218], [6.814, 9.524, 15.562], [7.414, 1.405, 16.435]]}, "structure_after_r2SCAN": {"cell_angstrom": [10.5, 10.5, 29.0], "elements": "O Si Si O O Si Si O O Si O O O O O O Si Si O O O O O Si O O O O O Si O O Si Si Si O O O O O Si O Si O O Si O Si O O O O O O Si Si Si O Si O Si O O O O O Si Si Si O O O O O Hf O O O O O Hf O Hf O Hf O O O O Hf O O O O O Hf O Hf Hf O Hf O O Hf Hf O O O O Hf O O Hf O O Hf Hf O Hf Hf O Hf Hf O O O Hf O O O O Hf O Hf O O Hf Hf O O O O O O O O Ge Tl Ge Tl O Tl O O Ge O O O Ge O Tl O", "tags": "100010010110110111110011000011111010011100101100100110011100101100100111222212212121221211222221122221211212112212211212111111212112211222111111111111111111111111", "positions_angstrom": [[8.64, 2.67, 10.54], [0.858, 0.258, 6.456], [0.683, 7.931, 6.108], [0.767, 7.976, 7.738], [5.29, 2.622, 11.787], [5.648, 7.048, 6.362], [1.409, 3.101, 6.521], [3.958, 5.789, 15.327], [6.904, 7.275, 5.31], [2.474, 2.948, 9.535], [1.9, -0.14, 15.216], [8.52, 2.298, 7.983], [3.795, 1.975, 9.609], [2.221, 7.515, 12.526], [2.857, 6.079, 7.828], [1.315, 1.596, 13.279], [1.419, 7.844, 11.197], [5.11, 1.651, 10.5], [8.406, 7.576, 10.899], [1.906, 8.957, 10.08], [10.346, 3.455, 6.262], [1.143, 9.414, 5.574], [3.873, 6.109, 18.098], [9.202, 8.952, 10.871], [4.306, 6.373, 5.706], [8.108, 4.556, 6.762], [7.948, 8.412, 7.395], [8.141, 2.042, 5.51], [7.958, 9.932, 11.359], [7.637, 2.592, 9.288], [8.535, 5.08, 11.616], [1.413, 6.503, 10.212], [5.119, 6.811, 11.272], [8.178, 8.204, 5.774], [6.386, 9.56, 10.954], [1.36, 10.481, 7.978], [1.685, 6.778, 5.58], [1.572, 2.558, 10.823], [6.441, 9.233, 9.382], [0.011, 8.526, 11.782], [8.206, 0.493, 6.064], [6.148, 6.028, 7.51], [1.287, 2.973, 12.381], [6.993, 0.261, 7.158], [1.938, 4.644, 16.848], [1.323, 1.35, 14.893], [1.627, 2.932, 8.108], [8.802, 3.104, 6.587], [9.893, 9.422, 9.481], [5.395, 8.51, 7.092], [6.852, 3.969, 9.013], [2.132, 2.202, 17.934], [3.983, 6.897, 10.108], [9.749, 0.4, 6.578], [2.838, 5.842, 6.234], [8.792, 3.512, 11.915], [7.95, 6.108, 10.551], [5.733, 8.276, 11.708], [6.639, 9.308, 7.827], [1.596, 1.596, 5.888], [2.667, 3.23, 16.768], [2.412, 4.269, 5.948], [5.695, 3.11, 14.652], [6.436, 1.567, 9.564], [9.667, 7.594, 5.584], [8.064, 9.692, 5.069], [2.797, 5.998, 9.448], [0.899, 9.18, 8.829], [7.376, 5.182, 8.079], [8.455, 5.914, 9.018], [10.45, 1.447, 15.741], [3.021, 4.444, 9.789], [4.876, 6.176, 22.135], [4.546, 7.926, 23.946], [3.398, 9.676, 23.52], [7.355, 4.426, 23.899], [7.811, 2.944, 13.037], [9.799, 7.929, 23.943], [7.398, 9.679, 21.94], [3.415, 7.788, 20.054], [0.734, 0.926, 22.413], [8.412, 5.071, 19.611], [5.991, 4.425, 22.421], [6.352, 9.308, 18.164], [3.401, 2.676, 23.517], [2.103, 4.431, 23.896], [4.582, 6.105, 12.599], [7.404, 6.17, 21.938], [4.597, 0.581, 16.278], [7.554, 9.747, 19.63], [4.874, 2.676, 22.126], [4.872, 9.679, 22.135], [10.125, 6.18, 22.13], [2.101, 0.926, 23.886], [9.798, 4.431, 23.946], [3.021, 10.03, 16.909], [1.721, 6.833, 15.141], [8.654, 6.176, 23.523], [5.989, 0.928, 22.424], [9.796, 0.922, 23.941], [8.652, 2.677, 23.528], [6.102, 2.575, 18.38], [2.148, 2.68, 21.933], [1.973, 2.853, 19.841], [5.266, 4.53, 18.526], [7.404, 2.677, 21.941], [6.96, 4.571, 17.044], [10.124, 2.68, 22.137], [1.285, 0.927, 20.287], [2.134, 9.568, 19.853], [10.118, 9.676, 22.125], [7.357, 7.926, 23.891], [9.284, 1.134, 17.341], [2.148, 9.673, 21.932], [2.153, 6.176, 21.933], [7.427, 2.53, 19.836], [10.225, 7.92, 18.356], [4.543, 0.931, 23.945], [4.858, 8.018, 18.644], [3.4, 6.175, 23.521], [3.442, 4.213, 19.666], [2.882, 5.904, 13.642], [5.795, 2.099, 16.395], [9.139, 9.57, 17.793], [6.229, 0.543, 13.677], [1.494, 6.826, 17.992], [0.739, 4.43, 22.418], [4.266, 3.451, 16.981], [2.105, 7.928, 23.89], [6.236, 6.38, 18.731], [0.822, 7.906, 20.2], [8.652, 9.676, 23.522], [7.354, 0.93, 23.9], [2.337, 6.087, 19.701], [6.239, 8.036, 20.398], [4.545, 4.422, 23.94], [0.738, 7.93, 22.415], [5.986, 7.927, 22.421], [9.336, 6.328, 17.378], [6.115, 4.235, 20.332], [8.7, 0.985, 19.381], [6.384, 0.87, 20.358], [1.267, 9.491, 18.017], [2.41, 2.455, 15.378], [5.161, 0.133, 11.106], [6.348, 6.02, 10.609], [6.236, 2.2, 13.259], [10.567, 8.444, 14.613], [2.696, 6.312, 16.584], [6.468, 5.59, 14.712], [2.205, 4.174, 12.942], [4.058, 9.831, 13.463], [9.066, 3.128, 18.058], [3.761, 10.011, 18.832], [8.534, 4.827, 17.818], [8.66, 7.859, 19.762], [10.272, 3.477, 12.485], [3.727, 8.217, 16.796], [7.468, 6.545, 20.049], [0.932, 4.479, 20.226], [6.978, 9.324, 15.598], [7.599, 1.163, 16.433]]}, "run_times": ["melt and quench of 2 cells with the learned potential PET-MAD, 64 runs (162 atoms): 2,270 to 5,699 s each on 4 vCPUs (AMD EPYC, Intel Xeon).", "r²SCAN relaxation, 128 runs (162 atoms): 89 to 699 s each on 16 vCPUs (AMD EPYC, Intel Xeon).", "HSE06 single point, 4 runs (162 atoms): 408 to 1,136 s each on 16 vCPUs (AMD EPYC, Intel Xeon)."]}